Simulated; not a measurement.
{"formula": "InTaO3", "space_group": "C2/m", "property": "Raman spectrum", "method": {"name": "harmonic modes at Γ, from force constants, Born charges and Raman tensors by perturbation theory in r²SCAN, with Placzek's formula for a powder's areas at 532 nm and 300 K, off resonance", "program": "The DFT code, with our own scripts for the modes, their symmetries and their areas", "known_error": "In our tests on 40 insulators, half of 110 measured Raman lines were met within 1.4%, and nine in ten within 7%; the line of largest area was the one that is measured strongest in 8 of 10 crystals (whose spectra we took from memory), and no efficiency was set against a measured one."}, "notes": ["Strongest means of largest area. Widths aren't calculated, and a narrow line may stand taller.", "Only a few kinds of bond are examined in naming a mode's motion, so it may also stretch others.", "Wavevectors q are in the reciprocal axes of the conventional cell.", "The values leave out spin–orbit coupling.", "The remaining notes are on the crystal's structure and ground state.", "The gap of an oxide of Zn, Cd, In or tetravalent Sn in r²SCAN is often half the real one."], "caution": "Some of these results are doubtful; see the notes after them.", "structure": {"cell": {"a": 9.548, "b": 8.367, "c": 8.643, "beta": 100.04}, "sites": [["In", "4g", 0, 0.2198, 0], ["In", "4i", 0.2623, 0, 0.7555], ["Ta", "4h", 0, 0.2975, 0.5], ["Ta", "4i", 0.233, 0, 0.3143], ["O", "4i", 0.125, 0, 0.1135], ["O", "4i", 0.3793, 0, 0.5507], ["O", "8j", 0.1166, 0.1585, 0.41], ["O", "8j", 0.132, 0.3294, 0.7024]], "relaxed_in": "r²SCAN", "starting_structure": "a calculated one from the Open Quantum Materials Database"}, "values": {"lines_allowed_by_symmetry": 30, "strongest_line_cm-1": 746, "strongest_line_percent_of_area": 20, "strongest_line_efficiency_1e-9_per_cm_per_sr": 570, "total_efficiency_1e-9_per_cm_per_sr": 2800, "lines": [{"frequency_cm-1": 15, "symmetry": "Bg", "area_percent_of_strongest": null, "kinetic_energy_and_motion": "In 97%"}, {"frequency_cm-1": 34, "symmetry": "Bg", "area_percent_of_strongest": null, "kinetic_energy_and_motion": "In 99%"}, {"frequency_cm-1": 38, "symmetry": "Ag", "area_percent_of_strongest": null, "kinetic_energy_and_motion": "In 99%"}, {"frequency_cm-1": 50, "symmetry": "Bg", "area_percent_of_strongest": null, "kinetic_energy_and_motion": "Ta 53%, In 38%"}, {"frequency_cm-1": 73, "symmetry": "Bg", "area_percent_of_strongest": 73, "kinetic_energy_and_motion": "In 59%, Ta 24%, O 17%"}, {"frequency_cm-1": 88, "symmetry": "Ag", "area_percent_of_strongest": 54, "kinetic_energy_and_motion": "In 58%, Ta 37%"}, {"frequency_cm-1": 99, "symmetry": "Ag", "area_percent_of_strongest": 24, "kinetic_energy_and_motion": "Ta 47%, In 45%"}, {"frequency_cm-1": 110, "symmetry": "Bg", "area_percent_of_strongest": "<1", "kinetic_energy_and_motion": "O 77%, Ta 21%"}, {"frequency_cm-1": 132, "symmetry": "Bg", "area_percent_of_strongest": "<1", "kinetic_energy_and_motion": "Ta 69%, O 30%"}, {"frequency_cm-1": 132, "symmetry": "Ag", "area_percent_of_strongest": 18, "kinetic_energy_and_motion": "Ta 45%, In 45%"}, {"frequency_cm-1": 134, "symmetry": "Ag", "area_percent_of_strongest": 25, "kinetic_energy_and_motion": "In 45%, O 32%, Ta 23%"}, {"frequency_cm-1": 185, "symmetry": "Bg", "area_percent_of_strongest": 10, "kinetic_energy_and_motion": "O 73%, Ta 26%"}, {"frequency_cm-1": 209, "symmetry": "Ag", "area_percent_of_strongest": 8, "kinetic_energy_and_motion": "Ta 50%, O 48%"}, {"frequency_cm-1": 209, "symmetry": "Bg", "area_percent_of_strongest": 13, "kinetic_energy_and_motion": "Ta 65%, O 33%"}, {"frequency_cm-1": 228, "symmetry": "Ag", "area_percent_of_strongest": 11, "kinetic_energy_and_motion": "O 57%, Ta 39%"}, {"frequency_cm-1": 263, "symmetry": "Bg", "area_percent_of_strongest": 11, "kinetic_energy_and_motion": "O 90%"}, {"frequency_cm-1": 278, "symmetry": "Ag", "area_percent_of_strongest": 4, "kinetic_energy_and_motion": "O 80%, Ta 19%"}, {"frequency_cm-1": 294, "symmetry": "Bg", "area_percent_of_strongest": 6, "kinetic_energy_and_motion": "O 92%"}, {"frequency_cm-1": 305, "symmetry": "Ag", "area_percent_of_strongest": 31, "kinetic_energy_and_motion": "O 76%, Ta 23%"}, {"frequency_cm-1": 363, "symmetry": "Ag", "area_percent_of_strongest": 2, "kinetic_energy_and_motion": "O 100%"}, {"frequency_cm-1": 376, "symmetry": "Ag", "area_percent_of_strongest": 14, "kinetic_energy_and_motion": "O 97%"}, {"frequency_cm-1": 430, "symmetry": "Bg", "area_percent_of_strongest": 32, "kinetic_energy_and_motion": "O 87%; stretches Ta–O"}, {"frequency_cm-1": 480, "symmetry": "Bg", "area_percent_of_strongest": 8, "kinetic_energy_and_motion": "O 98%; stretches Ta–O"}, {"frequency_cm-1": 493, "symmetry": "Ag", "area_percent_of_strongest": 9, "kinetic_energy_and_motion": "O 98%; stretches Ta–O"}, {"frequency_cm-1": 559, "symmetry": "Bg", "area_percent_of_strongest": 6, "kinetic_energy_and_motion": "O 96%; stretches Ta–O"}, {"frequency_cm-1": 579, "symmetry": "Ag", "area_percent_of_strongest": 2, "kinetic_energy_and_motion": "O 98%; stretches Ta–O"}, {"frequency_cm-1": 592, "symmetry": "Ag", "area_percent_of_strongest": 20, "kinetic_energy_and_motion": "O 97%; stretches Ta–O"}, {"frequency_cm-1": 681, "symmetry": "Bg", "area_percent_of_strongest": 12, "kinetic_energy_and_motion": "O 97%; stretches Ta–O"}, {"frequency_cm-1": 746, "symmetry": "Ag", "area_percent_of_strongest": 100, "kinetic_energy_and_motion": "O 94%; stretches Ta–O"}, {"frequency_cm-1": 924, "symmetry": "Ag", "area_percent_of_strongest": 2, "kinetic_energy_and_motion": "O 99%; stretches Ta–O"}], "optical_modes_by_where_symmetry_allows_them": {"Raman": "16Ag + 14Bg", "infrared": "11Au + 16Bu"}, "mean_electronic_permittivity": 5.39}, "ground_state": {"method": "r²SCAN", "program": "dft", "energy_above_hull_meV_per_atom": 79, "magnetic_order": "none"}, "notes_on_the_results": {"notes": ["Its lines under 50 cm⁻¹ aren't counted among the strongest, in the shares or in the efficiencies. They lie close to the laser's own line, and their areas go nearly as the inverse square of an unsure frequency. As calculated, and in percent of the strongest line above 50 cm⁻¹, those areas are 291 at 15, 221 at 34, 223 at 38 and 129 at 50 cm⁻¹.", "The line at 73 cm⁻¹ is 73% as strong as the strongest, so the calculation's error could make them change places.", "In the vibration at 746 cm⁻¹, with the largest move of an atom taken as 0.1 Å, the first-order changes of length include −0.01 to +0.11 Å for Ta–O (1.86 to 2.14 Å long, and changing most at 1.86) and −0.06 to −0.02 Å for In–O (2.25 to 2.32 Å long, and changing most at 2.32).", "For the three strongest lines above 50 cm⁻¹, the sites with at least 15% of the kinetic energy are: O1 (82%) in the Ag line at 746 cm⁻¹; In1 (59%) in the Bg line at 73 cm⁻¹; In2 (57%) and Ta2 (25%) in the Ag line at 88 cm⁻¹. An element's sites are numbered in the structure's order.", "With a least direct gap of only 2.09 eV in r²SCAN, the Raman strengths are rough, and in our test a gap of 1.2 eV gave ZnO the wrong strongest line. They grow fast as a gap narrows, so any error in the gap shows in them, and a laser of 2.33 eV that is near the real gap, or above it, gives other strengths, by resonance.", "The lowest frequency is too near zero to tell whether the crystal would distort, since for such a vibration a real one under 20 cm⁻¹ can't be told from an imaginary one.", "Its harmonic spectrum, by frozen waves, has a mode of 43i cm⁻¹ at q = (1, 0, 1/2), so the crystal may distort at 0 K, and all of this is for the undistorted structure."]}, "run_times": {"this_property": ["r²SCAN DFPT Γ-point phonons, permittivity and Born charges with their ground state (20 atoms, 48 k-points, further k-points of its own for the field's response): 6.2 min on 4 vCPUs (Intel Xeon Platinum 8488C).", "r²SCAN DFPT Γ-point phonons with their ground state (20 atoms, 192 k-points): 7.8 min on 16 vCPUs (Intel Xeon).", "r²SCAN DFPT Raman tensors and χ⁽²⁾ with their ground state (20 atoms, 48 k-points, further k-points of its own for the field's response): 6.5 min on 16 vCPUs (Intel Xeon).", "Together these used 4.2 vCPU-hours."]}}